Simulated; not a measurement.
{"formula": "Ba3LaRu2O9", "space_group": "P6_3/mmc", "property": "band gap", "method": {"name": "HSE06, without phonons or spin–orbit coupling", "program": "dft", "known_error": "In our one test on a magnet of a 4d or 5d metal HSE06's gap was about 2 eV wider than the measured one, and in 44 magnetic insulators of 3d metals it missed by 0.7 eV on average."}, "notes": ["Whether the gap is direct is judged in the zone of the magnetic cell, which is twice as large as the crystal's primitive cell and folds its bands.", "The remaining notes are on the crystal's structure and ground state.", "r²SCAN can choose the wrong magnetic order, or give one to a crystal that really has none."], "caution": "The crystal's structure or ground state is in some doubt; see the notes after the results.", "structure": {"cell": {"a": 5.959, "c": 15.134}, "sites": [["Ba", "2b", 0, 0, 0.25], ["Ba", "4f", "1/3", "2/3", 0.1121], ["La", "2a", 0, 0, 0], ["Ru", "4f", "1/3", "2/3", 0.6654], ["O", "6h", 0.5102, 0.0204, 0.25], ["O", "12k", 0.1777, 0.3554, 0.5965]], "relaxed_in": "r²SCAN", "starting_structure": "a calculated one from the Materials Project"}, "values": {"band_gap_eV": 1.49, "gap_type": "indirect", "least_direct_gap_eV": 1.66}, "ground_state": {"method": "r²SCAN", "program": "dft", "energy_above_hull_meV_per_atom": 0, "band_gap_eV": 0.64, "magnetic_order": "antiferromagnetic"}, "notes_on_the_results": {"notes": ["The remaining notes are on the crystal's structure and ground state.", "The ground state leaves out spin–orbit coupling, which is strong on Ru, and can change or remove the moments, and with them the order and any gap."]}, "run_times": {"this_property": ["HSE06 single point with band energies (60 atoms, 6 k-points, bands at 3 k-points, spin-polarised): 3.9 min on 32 vCPUs (Intel Xeon)."]}}